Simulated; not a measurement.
{"formula": "InAs", "space_group": "F-43m", "property": "an insulator's onset of absorption, refractive index and limiting solar efficiency", "method": {"name": "an absorption spectrum, starting from the crystal as relaxed in r²SCAN+rVV10", "program": "dft", "settings": {"gap": "G0W0", "wavelength": 589, "thickness": 500}, "run_in": "r²SCAN+rVV10", "in_general": "Direct transitions are summed as independent particles, usually on r²SCAN's bands, and all are moved by one shift, to the chosen method's least direct gap. Excitons, local fields, phonons and spin–orbit coupling are left out. Abbe numbers are typically a quarter too high, and absorption near the edge is often only half the measured. The DFT code gives the shifted dielectric function and the gap's transitions, from few k-points, since it interpolates by k·p theory. Our own scripts work out the absorption, indices, Kane energy and a film's limiting efficiency under NREL's ASTM G173 spectrum."}, "notes": ["A shift to G₀W₀'s gap, with no excitons to draw the absorption back down, tends to make the index and its dispersion too low, most where the gap is wide. Our tests of the index and the Abbe number were with HSE06's gap."], "caution": "Some of these results are doubtful; see the notes after them.", "values": {"photon_energy_at_which_absorption_reaches_1_per_μm_in_eV": null, "height_of_the_onset_of_absorption_above_the_band_gap_in_eV": null, "Kane_energy_of_the_transition_across_the_least_direct_gap_in_eV": null, "spread_of_the_onset_of_absorption_between_polarisations_in_eV": null, "absorption_coefficient_at_589_nm_in_per_μm": null, "limiting_solar_efficiency_of_a_film_500_nm_thick_in_%": null, "refractive_index_at_589_nm": null, "refractive_index_at_589_nm_if_that_lies_below_the_direct_gap": null, "long-wave_refractive_index_by_independent_particles": null, "electronic_permittivity_by_independent_particles": null, "birefringence_at_589_nm": null, "birefringence_at_589_nm_if_that_lies_below_the_direct_gap": null, "long-wave_birefringence_by_independent_particles": null, "Abbe_number": null, "band_gap_by_G₀W₀_to_which_the_spectrum_is_moved_in_eV": null}, "structure": {"cell": {"a": 6.083}, "sites": [["In", "4a", 0, 0, 0], ["As", "4c", 0.25, 0.25, 0.25]], "relaxed_in": "r²SCAN+rVV10", "starting_structure": "a measured one from the Crystallography Open Database"}, "notes_on_the_results": {"notes": ["Optical spectrum by independent particles, in the DFT code with r²SCAN+rVV10, without excitons, local fields, phonons or spin–orbit coupling. Every transition is moved up by 0.21 eV, which makes the least direct gap the same as in G₀W₀ from r²SCAN, 0.34 eV. That is also its band gap.", "The transition across r²SCAN+rVV10's least direct gap, at Γ, is allowed: its Kane energy 2|p|²/m is 14.99 eV, as a mean over polarisations. That is summed over the 3 transitions within about 0.03 eV of the lowest.", "Averaged over polarisations, absorption reaches 1 per μm (10⁴ cm⁻¹) at 0.44 eV, which is 0.10 eV above the band gap of 0.34 eV, and 10 per μm at 2.00 eV. At 589 nm (2.10 eV) it is 12 per μm.", "Up to 7 eV, the mean ε₂ has peaks of 13 at 2.6 eV, 28 at 4.5 eV and 10 at 6.0 eV.", "With the ions held, the mean permittivity is 12.64 in the static limit, for a long-wave index of 3.56. At 589 nm the refractive index is 3.94. That photon's energy lies above the direct gap, so the index there is the real part of a complex one, and can change fast with the wavelength. The index rises by 0.1890 from 656 to 486 nm, for an Abbe number of 15.6, which doesn't count, since the crystal absorbs at or near those wavelengths.", "Sunlight (AM1.5G) offers 68.0 mA/cm² above the band gap of 0.34 eV, of which a film 500 nm thick on a mirror, with no reflection at its front, absorbs 64.5. With only the radiative loss of a perfect absorber with that gap, the film's efficiency would be 6.5%.", "The shift exceeds the gap that it corrects, so the strength of the absorption near the edge is uncertain.", "The unshifted direct gap is under 0.15 eV. The dipoles grow as one over that gap, and a shift doesn't shrink them, so the absorption near the edge can be far too high. These values therefore don't count as results."]}, "run_times": {"this_calculation": ["G₀W₀@r²SCAN quasiparticle energies with their ground state, 5 runs (2 atoms): from 5 s (2×2×2 k-mesh, 142 bands, 100 eV screening cutoff) to 4.6 min (4×4×4 k-mesh, 554 bands, 260 eV screening cutoff) on 4 vCPUs (Intel Xeon), summing to 8.6 min.", "G₀W₀@r²SCAN quasiparticle energies with their ground state (2 atoms, 4×4×4 k-mesh, 1,040 bands, 400 eV screening cutoff): 17 min on 16 vCPUs (Intel Xeon).", "G₀W₀@r²SCAN quasiparticle energies with their ground state (2 atoms, 4×4×4 k-mesh, 1,896 bands, 600 eV screening cutoff): 31 min on 60 vCPUs (Intel Xeon).", "r²SCAN+rVV10 single point with band energies (2 atoms, 7×7×7 k-mesh, bands at 22 k-points): 3 s on 4 vCPUs (AMD EPYC).", "r²SCAN+rVV10 single point with independent-particle optics, 2 runs (2 atoms, 8×8×8 k-mesh): 5 s (1 k-point for the optics, 4 empty bands) and 11 s (11 empty bands) on 4 vCPUs.", "Together these used 36 vCPU-hours."]}}